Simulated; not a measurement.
{"material": "amorphous Sm₁O₁.₀₉N₀.₂₇ on monolayer MoSe₂", "family": "amorphous insulators on monolayer channels", "design": {"channel": "MoSe2", "host": "Sm", "guest": null, "share": 0.2, "nitrogen": 0.2}, "what": "one periodic stack of amorphous Sm₁O₁.₀₉N₀.₂₇ and monolayer MoSe₂, with two interfaces", "formula": "Mo12Sm48H8N14O55Se24", "method": "A stack is periodic, with one perfect trigonal prismatic sheet of 12 formula units between the two faces of a film of the insulator. The film was melted and quenched alone by the learned potential PET-MAD, with every mass set to 25 u, and four hydrogens on each face, which extra anions balance (two H₂O in an oxide). Restraints kept it within 21 Å, the anions apart, and each hydrogen on an anion near its face. That potential, with D3's dispersion, laid the sheet on the film and set the stack's height. Then r²SCAN+rVV10 relaxed its atoms for up to about eight steps at Γ, and r²SCAN at one other k-point lined up the sheet and the film's middle by the potentials at their atoms. The insulator's edges are medians over 6 cells of the glass alone, which PET-MAD quenched and r²SCAN relaxed. They are from PBE0 with 1/ε∞ of exact exchange, in one snapshot of PET-MAD's zero-point and 300 K vibrations. The sheet is cut from the 2H crystal, as r²SCAN+rVV10 relaxes that. Its edges are the free sheet's in HSE06, each moved as spin–orbit coupling moves r²SCAN's. The code is our DFT code, but for the crystal, the spin–orbit shifts and the glass's ε∞, which are VASP's.", "check_against_measurements": {"summary": "This method failed its check, against 20 barriers for holes by photoemission on MoS₂ and WS₂ of one or more layers. A change of insulator was 1.31 eV off (root mean square), where 0.5 was allowed and predicting no change gives 1.28. The values were 1.0 eV off, and the worst, one each of TiO₂ and ZnO, 2.5 eV. Three changes of channel on silica were 0.95 eV off, against 0.57. Six conduction edges by internal photoemission were from 0.4 eV too low to 1.4 eV too high. These figures are from before hydrogen was tethered to the anions in the melt. The channel's gap, which the barrier for electrons subtracts, is unchecked, as are the density, the permittivity and the bonds.", "properties": {}}, "known_limit": "Where our DFT code holds a lanthanide's 4f shell in the core, it uses pslibrary's PAW files with an added f projector. That projector was set by agreement with VASP, so a repeat in VASP isn't wholly independent.", "caveats": ["The barriers rest on the dipoles of the film's faces, which the potential and the assumed amount of hydrogen set, and the standard errors leave that out. The potential feels no long-range field, and nothing keeps a film unpolarised. So a stack's barriers are for the film's middle, between faces whose own can differ by 2 eV. An insulator that is grown on a sheet may meet it quite differently, and its screening of the sheet's gap isn't included.", "A stack has a gap if r²SCAN gives it over 0.3 eV at its one k-point. The others are averaged in, and the mean is unsound if they are the majority.", "The learned potential treated Sm as Y. DFT has Sm with its 4f shell in the core, so the edges leave out any 4f levels.", "By our own rule, a cell is partly crystallised if its cations' strongest Bragg peak is over half a perfect crystal's. Glassy ones have 0.15 to 0.4 of it, and some lie between.", "The hybrid's gaps of these glasses can miss those of real films by about 2 eV either way. Silica's is 9.9 eV against a measured 8.9 (Afanas'ev and Stesmans, 2000).", "The quick quench leaves defects in some films, such as molecules of water, or silicon with under four anions."], "this_stack": {"electron_barrier_ev": null, "hole_barrier_ev": null, "r2scan_gap_at_one_k_point_ev": 0.106}, "mean_of_all_stacks": {"electron_barrier_ev": null, "hole_barrier_ev": null, "percent_with_a_gap": 31.25}, "partly_crystallised": false, "strongest_bragg_peak_of_the_cations": 0.299, "closest_pair_across_without_hydrogen": {"atoms": "Se–O", "angstrom": 2.85}, "hydrogens_on_no_anion": 0, "quench_ps": 14.7, "structure_from_learned_potential": {"lattice_angstrom": [[11.46, 0.0, 0.0], [-5.73, 9.924, 0.0], [0.0, 0.0, 25.343]], "sites_fractional": [["Mo", 0.1927, 0.6751, 0.0589], ["Se", 0.8611, 0.3419, 0.9955], ["Se", 0.86, 0.3447, 0.126], ["Mo", 0.3591, 0.0096, 0.0598], ["Se", 0.0256, 0.6752, 0.9934], ["Se", 0.0263, 0.6759, 0.1233], ["Mo", 0.1953, 0.1772, 0.0606], ["Se", 0.8574, 0.8436, 0.9945], ["Se", 0.8594, 0.841, 0.1253], ["Mo", 0.3604, 0.508, 0.0601], ["Se", 0.0282, 0.1771, 0.997], ["Se", 0.0277, 0.176, 0.1266], ["Mo", 0.5259, 0.8421, 0.0603], ["Se", 0.1921, 0.5058, 0.9955], ["Se", 0.1957, 0.5118, 0.1249], ["Mo", 0.5265, 0.3433, 0.0597], ["Se", 0.1925, 0.0101, 0.9941], ["Se", 0.1899, 0.0066, 0.1242], ["Mo", 0.6922, 0.6753, 0.0596], ["Se", 0.36, 0.342, 0.9942], ["Se", 0.361, 0.3429, 0.1259], ["Mo", 0.8604, 0.0093, 0.0612], ["Se", 0.5253, 0.6762, 0.9946], ["Se", 0.5268, 0.676, 0.1253], ["Mo", 0.6931, 0.1766, 0.0607], ["Se", 0.3603, 0.8434, 0.9946], ["Se", 0.358, 0.8418, 0.1248], ["Mo", 0.8588, 0.5094, 0.0592], ["Se", 0.5264, 0.1756, 0.9951], ["Se", 0.5267, 0.177, 0.1247], ["Mo", 0.0249, 0.8419, 0.0587], ["Se", 0.6924, 0.5088, 0.9937], ["Se", 0.6937, 0.5104, 0.1249], ["Mo", 0.0277, 0.3433, 0.0615], ["Se", 0.6948, 0.0104, 0.9964], ["Se", 0.6924, 0.0086, 0.1261], ["Sm", 0.0891, 0.2664, 0.6281], ["Sm", 0.747, 0.0642, 0.6127], ["O", 0.9902, 0.5339, 0.3316], ["Sm", 0.5605, 0.8907, 0.7363], ["Sm", 0.3234, 0.92, 0.6595], ["N", 0.3512, 0.059, 0.2359], ["O", 0.7878, 0.8035, 0.466], ["O", 0.6439, 0.5447, 0.3546], ["O", 0.3002, 0.6507, 0.5399], ["O", 0.3011, 0.1016, 0.8536], ["Sm", 0.5819, 0.1337, 0.4267], ["Sm", 0.0751, 0.4982, 0.8194], ["O", 0.6973, 0.3516, 0.4372], ["O", 0.5803, 0.6885, 0.8463], ["N", 0.553, 0.1112, 0.7834], ["Sm", 0.7833, 0.0742, 0.3426], ["O", 0.6867, 0.2627, 0.8833], ["O", 0.5487, 0.3356, 0.5692], ["O", 0.817, 0.6622, 0.6187], ["O", 0.2381, 0.2697, 0.5704], ["Sm", 0.5057, 0.1229, 0.5625], ["Sm", 0.9894, 0.871, 0.6329], ["O", 0.0708, 0.4321, 0.2452], ["O", 0.0925, 0.549, 0.736], ["Sm", 0.2732, 0.0611, 0.4075], ["Sm", 0.3632, 0.8504, 0.4902], ["O", 0.5794, 0.0478, 0.3353], ["N", 0.5365, 0.6026, 0.6105], ["O", 0.4187, 0.6097, 0.3368], ["O", 0.3905, 0.1513, 0.6514], ["O", 0.7416, 0.2453, 0.5762], ["Sm", 0.0936, 0.0656, 0.8569], ["O", 0.2671, 0.7513, 0.3136], ["Sm", 0.9412, 0.7081, 0.4934], ["O", 0.9093, 0.117, 0.8795], ["Sm", 0.9183, 0.4983, 0.2506], ["O", 0.0956, 0.3355, 0.4829], ["Sm", 0.1724, 0.8538, 0.2739], ["Sm", 0.7424, 0.1511, 0.8261], ["O", 0.7508, 0.3948, 0.6767], ["Sm", 0.5444, 0.3792, 0.4829], ["Sm", 0.398, 0.7051, 0.8514], ["Sm", 0.2502, 0.1598, 0.723], ["O", 0.9505, 0.5228, 0.5383], ["Sm", 0.8269, 0.6581, 0.8268], ["N", 0.1255, 0.9036, 0.351], ["O", 0.5598, 0.9278, 0.8796], ["O", 0.3696, 0.9279, 0.4083], ["O", 0.0608, 0.4418, 0.6337], ["O", 0.1898, 0.5601, 0.4037], ["Sm", 0.4123, 0.3723, 0.6194], ["Sm", 0.687, 0.6675, 0.6838], ["O", 0.1465, 0.7731, 0.4744], ["Sm", 0.9467, 0.9062, 0.3822], ["N", 0.0905, 0.072, 0.4374], ["N", 0.556, 0.0023, 0.66], ["O", 0.0954, 0.7584, 0.6463], ["Sm", 0.7397, 0.8862, 0.8648], ["N", 0.4344, 0.4613, 0.4375], ["O", 0.4225, 0.1557, 0.4778], ["Sm", 0.4792, 0.5037, 0.7921], ["Sm", 0.7001, 0.9463, 0.4739], ["O", 0.7234, 0.3581, 0.2893], ["N", 0.3623, 0.7812, 0.7777], ["N", 0.7434, 0.9732, 0.7873], ["Sm", 0.2907, 0.5707, 0.7159], ["O", 0.1991, 0.6325, 0.8889], ["Sm", 0.3384, 0.9532, 0.8043], ["O", 0.6959, 0.8737, 0.3693], ["Sm", 0.0587, 0.7265, 0.7361], ["O", 0.6328, 0.4801, 0.8376], ["O", 0.2837, 0.5044, 0.807], ["O", 0.4309, 0.2199, 0.3554], ["O", 0.895, 0.1769, 0.6784], ["Sm", 0.5173, 0.2611, 0.8348], ["O", 0.9145, 0.6784, 0.4087], ["Sm", 0.5643, 0.2165, 0.7059], ["O", 0.0757, 0.0767, 0.6645], ["O", 0.9314, 0.1536, 0.5577], ["N", 0.5808, 0.0389, 0.5001], ["Sm", 0.7879, 0.4819, 0.3689], ["O", 0.5187, 0.6567, 0.7303], ["Sm", 0.6172, 0.6745, 0.4129], ["O", 0.3147, 0.7115, 0.6546], ["Sm", 0.4671, 0.752, 0.5964], ["O", 0.995, 0.7016, 0.2397], ["O", 0.2652, 0.3692, 0.6822], ["O", 0.9033, 0.3199, 0.787], ["Sm", 0.2005, 0.5331, 0.319], ["N", 0.4617, 0.3141, 0.7534], ["O", 0.1982, 0.3293, 0.3321], ["Sm", 0.9089, 0.0284, 0.7297], ["O", 0.9789, 0.8891, 0.55], ["Sm", 0.719, 0.7212, 0.5567], ["Sm", 0.2971, 0.534, 0.4686], ["O", 0.7263, 0.5585, 0.5153], ["Sm", 0.7667, 0.4532, 0.5896], ["N", 0.218, 0.9433, 0.736], ["O", 0.7927, 0.8789, 0.6645], ["O", 0.6695, 0.8831, 0.5602], ["O", 0.0888, 0.1244, 0.7804], ["O", 0.9203, 0.8645, 0.8588], ["Sm", 0.0822, 0.1087, 0.5221], ["Sm", 0.0579, 0.2346, 0.4071], ["N", 0.8255, 0.1598, 0.4237], ["Sm", 0.124, 0.7194, 0.3896], ["N", 0.4886, 0.762, 0.4482], ["Sm", 0.4259, 0.4185, 0.3527], ["O", 0.9728, 0.0873, 0.3379], ["Sm", 0.4591, 0.8164, 0.363], ["O", 0.8594, 0.719, 0.7429], ["Sm", 0.5307, 0.1794, 0.2938], ["Sm", 0.1343, 0.6282, 0.5912], ["Sm", 0.8914, 0.2969, 0.5067], ["O", 0.999, 0.6383, 0.8184], ["Sm", 0.9169, 0.3709, 0.7018], ["O", 0.3399, 0.9074, 0.5731], ["H", 0.1333, 0.2434, 0.3157], ["H", 0.3111, 0.1155, 0.2224], ["H", 0.1, 0.4078, 0.2136], ["H", 0.3807, 0.0337, 0.2018], ["H", 0.7261, 0.3206, 0.9132], ["H", 0.1556, 0.6662, 0.9117], ["H", 0.9205, 0.1527, 0.9148], ["H", 0.5451, 0.9559, 0.9135]]}, "structure_after_r2scan": {"lattice_angstrom": [[11.46, 0.0, 0.0], [-5.73, 9.924, 0.0], [0.0, 0.0, 25.343]], "sites_fractional": [["Mo", 0.1967, 0.6362, 0.0606], ["Se", 0.8657, 0.3057, 0.9969], ["Se", 0.8632, 0.3044, 0.1271], ["Mo", 0.363, 0.9713, 0.0614], ["Se", 0.0288, 0.6379, 0.996], ["Se", 0.0323, 0.6379, 0.126], ["Mo", 0.1994, 0.1388, 0.0618], ["Se", 0.8613, 0.8038, 0.9962], ["Se", 0.8649, 0.8049, 0.1291], ["Mo", 0.3659, 0.4722, 0.062], ["Se", 0.0328, 0.1381, 0.9972], ["Se", 0.0328, 0.139, 0.1277], ["Mo", 0.5308, 0.8052, 0.062], ["Se", 0.1995, 0.4706, 0.9958], ["Se", 0.2007, 0.4737, 0.1271], ["Mo", 0.5308, 0.3051, 0.0619], ["Se", 0.1954, 0.9703, 0.9957], ["Se", 0.1921, 0.9667, 0.1256], ["Mo", 0.6978, 0.6408, 0.063], ["Se", 0.3654, 0.3058, 0.9959], ["Se", 0.3651, 0.3056, 0.1276], ["Mo", 0.865, 0.9705, 0.0626], ["Se", 0.5316, 0.6393, 0.9963], ["Se", 0.5306, 0.6399, 0.1281], ["Mo", 0.6972, 0.1385, 0.0615], ["Se", 0.3629, 0.8035, 0.9961], ["Se", 0.3623, 0.8042, 0.127], ["Mo", 0.8639, 0.4716, 0.0616], ["Se", 0.5299, 0.1386, 0.996], ["Se", 0.5316, 0.1382, 0.1268], ["Mo", 0.0264, 0.8024, 0.0615], ["Se", 0.697, 0.4742, 0.997], ["Se", 0.6977, 0.4724, 0.1279], ["Mo", 0.0331, 0.3065, 0.0623], ["Se", 0.6999, 0.9719, 0.9972], ["Se", 0.6977, 0.9722, 0.1275], ["Sm", 0.0825, 0.2794, 0.6201], ["Sm", 0.7244, 0.0675, 0.6088], ["O", 0.0026, 0.5682, 0.3158], ["Sm", 0.5294, 0.8709, 0.7416], ["Sm", 0.3364, 0.9415, 0.6626], ["N", 0.3352, 0.088, 0.2349], ["O", 0.8347, 0.8491, 0.4719], ["O", 0.663, 0.5658, 0.36], ["O", 0.3087, 0.6437, 0.5437], ["O", 0.288, 0.1366, 0.8665], ["Sm", 0.5941, 0.1423, 0.4165], ["Sm", 0.0365, 0.4511, 0.8239], ["O", 0.7266, 0.3637, 0.4397], ["O", 0.5443, 0.6961, 0.8629], ["N", 0.5299, 0.1349, 0.7981], ["Sm", 0.792, 0.0739, 0.3288], ["O", 0.7078, 0.3009, 0.8915], ["O", 0.5362, 0.3407, 0.5562], ["O", 0.8474, 0.6829, 0.6186], ["O", 0.2333, 0.2781, 0.5619], ["Sm", 0.4978, 0.133, 0.5573], ["Sm", 0.012, 0.8861, 0.6453], ["O", 0.0408, 0.4134, 0.2365], ["O", 0.0716, 0.5267, 0.7422], ["Sm", 0.2865, 0.0801, 0.4011], ["Sm", 0.3912, 0.8575, 0.4914], ["O", 0.5804, 0.0468, 0.3249], ["N", 0.5671, 0.5916, 0.6111], ["O", 0.4234, 0.6171, 0.3172], ["O", 0.3975, 0.1735, 0.6528], ["O", 0.7408, 0.2669, 0.5828], ["Sm", 0.0792, 0.1044, 0.8622], ["O", 0.2791, 0.7603, 0.3057], ["Sm", 0.9538, 0.7214, 0.4937], ["O", 0.9226, 0.1826, 0.8823], ["Sm", 0.9085, 0.5132, 0.2367], ["O", 0.0773, 0.3434, 0.4812], ["Sm", 0.1728, 0.8572, 0.2667], ["Sm", 0.7177, 0.1532, 0.8305], ["O", 0.7255, 0.4374, 0.6778], ["Sm", 0.5455, 0.3833, 0.4713], ["Sm", 0.3552, 0.707, 0.8645], ["Sm", 0.2419, 0.1837, 0.7282], ["O", 0.9363, 0.5301, 0.5368], ["Sm", 0.8471, 0.6869, 0.8309], ["N", 0.1388, 0.9117, 0.3451], ["O", 0.538, 0.9446, 0.8882], ["O", 0.3723, 0.9256, 0.4064], ["O", 0.0826, 0.4739, 0.6352], ["O", 0.1761, 0.5306, 0.3903], ["Sm", 0.407, 0.3653, 0.6161], ["Sm", 0.6967, 0.6429, 0.688], ["O", 0.1589, 0.7452, 0.4787], ["Sm", 0.9543, 0.9141, 0.3768], ["N", 0.101, 0.0897, 0.4294], ["N", 0.5672, 0.0332, 0.6763], ["O", 0.1119, 0.7572, 0.6558], ["Sm", 0.718, 0.8905, 0.8745], ["N", 0.4218, 0.4595, 0.4288], ["O", 0.4226, 0.1524, 0.4743], ["Sm", 0.4763, 0.5289, 0.8008], ["Sm", 0.7356, 0.9808, 0.4702], ["O", 0.723, 0.3811, 0.282], ["N", 0.3261, 0.7878, 0.7889], ["N", 0.7245, 0.9677, 0.7945], ["Sm", 0.2675, 0.554, 0.7173], ["O", 0.1438, 0.5855, 0.9012], ["Sm", 0.3202, 0.979, 0.8157], ["O", 0.7162, 0.8809, 0.3696], ["Sm", 0.0892, 0.7339, 0.7454], ["O", 0.6453, 0.518, 0.8456], ["O", 0.2629, 0.502, 0.813], ["O", 0.4749, 0.2442, 0.3569], ["O", 0.8877, 0.1939, 0.6692], ["Sm", 0.5138, 0.2919, 0.8496], ["O", 0.9326, 0.6933, 0.4072], ["Sm", 0.5638, 0.2374, 0.7159], ["O", 0.0706, 0.0994, 0.6663], ["O", 0.8939, 0.1241, 0.5426], ["N", 0.611, 0.0729, 0.4982], ["Sm", 0.8045, 0.4928, 0.365], ["O", 0.5187, 0.6596, 0.7315], ["Sm", 0.6423, 0.6829, 0.4268], ["O", 0.3526, 0.7429, 0.672], ["Sm", 0.465, 0.7156, 0.6055], ["O", 0.9837, 0.7248, 0.225], ["O", 0.2607, 0.3764, 0.6767], ["O", 0.8497, 0.3045, 0.7739], ["Sm", 0.2003, 0.5339, 0.3034], ["N", 0.4589, 0.3361, 0.7635], ["O", 0.2108, 0.3293, 0.3181], ["Sm", 0.8877, 0.0438, 0.7268], ["O", 0.013, 0.9027, 0.5564], ["Sm", 0.7559, 0.771, 0.5629], ["Sm", 0.2893, 0.5336, 0.4658], ["O", 0.7133, 0.5902, 0.5048], ["Sm", 0.7453, 0.4731, 0.5857], ["N", 0.2205, 0.9716, 0.739], ["O", 0.7928, 0.8756, 0.6609], ["O", 0.6318, 0.8712, 0.5586], ["O", 0.0693, 0.1521, 0.7817], ["O", 0.918, 0.8916, 0.8702], ["Sm", 0.0747, 0.1043, 0.5163], ["Sm", 0.0689, 0.2621, 0.3988], ["N", 0.8272, 0.1711, 0.4086], ["Sm", 0.1466, 0.7303, 0.3873], ["N", 0.4943, 0.7613, 0.4434], ["Sm", 0.4424, 0.4406, 0.3425], ["O", 0.9904, 0.099, 0.327], ["Sm", 0.4732, 0.8157, 0.3559], ["O", 0.8876, 0.7387, 0.7454], ["Sm", 0.5371, 0.1883, 0.2846], ["Sm", 0.1363, 0.6547, 0.5829], ["Sm", 0.868, 0.3091, 0.501], ["O", 0.9987, 0.629, 0.8292], ["Sm", 0.8969, 0.3878, 0.6906], ["O", 0.3385, 0.9084, 0.575], ["H", 0.1376, 0.2381, 0.308], ["H", 0.2783, 0.1331, 0.2312], ["H", 0.0495, 0.3533, 0.2125], ["H", 0.3553, 0.0755, 0.1968], ["H", 0.7631, 0.3867, 0.9082], ["H", 0.1007, 0.6391, 0.8966], ["H", 0.9225, 0.2158, 0.9173], ["H", 0.5246, 0.9863, 0.919]]}, "definitions": "The barrier for holes is the channel's valence edge less the insulator's, and that for electrons is the insulator's conduction edge less the channel's. By our own rule, the glass's valence edge passes over one filled level for every 20 anions, which in oxides usually puts it 0.2 to 0.7 eV under the highest, and with nitrogen can put it further. Its conduction edge passes over up to as many empty levels that are spread over fewer than ten atoms.", "notes_on_the_results": {"why_null": "Most of this design's stacks have no gap, so charge can cross their interfaces and pin the line-up. The mean barriers are left null, as are those of each stack with no gap."}, "run_times": ["r²SCAN and HSE06 on the channel in our DFT code, 2 runs (3 to 12 atoms): 10 to 58 s each on 16 vCPUs (AMD EPYC).", "melt, quench and vibrations of the glass with PET-MAD, 6 runs (97 atoms): 1,543 to 2,017 s each on 4 vCPUs (AMD EPYC).", "r²SCAN relaxation of the glass in our DFT code, 6 runs (97 atoms): 235 to 1,047 s each on 16 vCPUs (AMD EPYC, Intel Xeon).", "levels of the glass in our DFT code, once with HSE06 and twice with dielectric-dependent PBE0, 6 runs (97 atoms): 273 to 784 s each on 16 vCPUs (AMD EPYC, Intel Xeon).", "melt and quench of the film with PET-MAD, 16 runs (125 atoms): 688 to 2,457 s each on 4 vCPUs (AMD EPYC, Intel Xeon).", "relaxation of the sheet on the film with PET-MAD and D3, 16 runs (161 atoms): 268 to 718 s each on 4 vCPUs (AMD EPYC).", "r²SCAN+rVV10 relaxation of the stack in our DFT code, 16 runs (161 atoms): 120 to 409 s each on 16 vCPUs (AMD EPYC, Intel Xeon)."]}